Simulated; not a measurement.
{"formula": "CsTlFeBr4", "space_group": "P2_1/m", "property": "effective masses", "method": {"name": "r²SCAN+U+rVV10 without spin–orbit coupling or phonons, as the bare bands' conductivity masses, averaged over each edge's carriers at 300 K", "program": "The DFT code and BoltzTraP2 26.3.1"}, "notes": ["A carrier's mass is the harmonic mean over directions.", "The distance to the next band is the least at one k-point, among the states within 0.1 eV of the edge.", "The masses are averaged over magnetic domains.", "Spin–orbit coupling on its heavy atoms can change the masses markedly.", "The moments are held in their order, which a real crystal may have lost at 300 K. Another order, even of nearly the same energy, can halve or double a heavy mass.", "Values are capped at 50 mₑ. A heavier mass is only rough, and the interpolation's noise can make it far too light.", "These masses can depend strongly on the U, and with the same U two codes differed by a quarter in one of our tests. Real carriers in such a crystal may hop as small polarons, which are left out.", "The remaining notes are on the crystal's structure and ground state.", "In our tests on five chlorides and bromides, the gap in r²SCAN with a U was up to 1.5 eV too narrow.", "r²SCAN+U+rVV10 can choose the wrong magnetic order, or give one to a crystal that really has none."], "caution": "Some of these results are doubtful; see the notes after them.", "structure": {"cell": {"a": 6.782, "b": 7.436, "c": 10.322, "beta": 112.11}, "sites": [["Cs", "2e", 0.1701, 0.25, 0.4042], ["Tl", "2e", 0.3149, 0.25, 0.9742], ["Fe", "2e", 0.6767, 0.25, 0.7873], ["Br", "2e", 0.8781, 0.25, 0.042], ["Br", "2e", 0.9114, 0.25, 0.6584], ["Br", "4f", 0.4412, 0.5115, 0.729]], "relaxed_in": "r²SCAN+U+rVV10 (U = 2.5 eV on Fe)", "starting_structure": "a calculated one from the Alexandria database"}, "values": {"electron_mass_mₑ": "over 50", "electron_masses_by_direction_mₑ": {"along b": "over 50", "at 7° from a": "over 50", "at 7° from the normal to the ab plane": "over 50"}, "electron_density_of_states_mass_mₑ": 16, "effective_density_of_conduction_states_at_300_K_per_cm3": 1.6e+21, "distance_to_the_next_conduction_band_of_its_spin_eV": 0.0, "hole_mass_mₑ": 37, "hole_masses_by_direction_mₑ": {"at 2° from the normal to the ab plane": 20, "along b": "over 50", "at 2° from a": "over 50"}, "hole_density_of_states_mass_mₑ": 12, "effective_density_of_valence_states_at_300_K_per_cm3": 1e+21, "distance_to_the_next_valence_band_of_its_spin_eV": 0.04}, "ground_state": {"method": "r²SCAN+U+rVV10", "program": "dft", "energy_above_hull_meV_per_atom": 39, "magnetic_order": "antiferromagnetic"}, "notes_on_the_results": {"notes": ["Electrons: 110 mₑ along b, 180 at 7° from a and 250 at 7° from the normal to the ab plane, with a harmonic mean of 160. Their density-of-states mass, with all bands and valleys, is 16.1 mₑ. At the edge's own wavevector, the next band of its spin lies 0.02 eV higher. Among the states within 0.1 eV of the edge, that vertical distance falls to zero.", "Holes: 19.8 mₑ at 2° from the normal to the ab plane, 55 along b and 85 at 2° from a, with a harmonic mean of 37.2. Their density-of-states mass, with all bands and valleys, is 11.9 mₑ. At the edge's own wavevector, the next band of its spin lies 0.08 eV lower. Among the states within 0.1 eV of the edge, that vertical distance falls to about 0.04 eV.", "The magnetic cell is twice as large as the crystal's primitive cell. That folds the bands, so the next band can be the same one, brought from another wavevector."], "on_the_method": {"known_error": "We have no test on magnets or on bands as narrow as its electrons' and holes', whose masses depend strongly on the functional and the U, and whose real carriers often hop as small polarons."}}, "run_times": {"this_property": ["r²SCAN+U+rVV10 single point with band energies, 5 runs (28 atoms, 40 k-points, spin-polarised): from 43 s (bands at 1 k-point) to 7.2 min (bands at 320 k-points) on 16 vCPUs, summing to 18 min.", "BoltzTraP2, band interpolation and Boltzmann transport (28 atoms, 16 bands, 82 irreducible k-points): 4 s on 4 vCPUs (AMD EPYC).", "Together these used 4.8 vCPU-hours."]}}